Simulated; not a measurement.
{"formula": "LuZrSb", "space_group": "I4/mmm", "property": "a calculation that gave no result", "of": {"calculation": "magnetocrystalline anisotropy", "settings": {"functional": "r2SCAN", "self-consistent": false}}, "method": {"name": "magnetocrystalline anisotropy, for the crystal as relaxed in r²SCAN", "program": "dft"}, "notes": ["The remaining notes are on the crystal's structure and ground state.", "A real form can lie above another if it is made at high pressure or temperature. DFT can also misrank two forms, as r²SCAN puts rutile above anatase, and hcp Co above bcc."], "caution": "The crystal's structure or ground state is in some doubt; see the notes after the results.", "structure": {"cell": {"a": 4.239, "c": 16.272}, "sites": [["Lu", "4e", 0, 0, 0.1751], ["Zr", "4c", 0, 0.5, 0], ["Sb", "4e", 0, 0, 0.3636]], "relaxed_in": "r²SCAN", "starting_structure": "a calculated one from the Materials Project"}, "ground_state": {"method": "r²SCAN", "program": "dft", "energy_above_hull_meV_per_atom": 12, "magnetic_order": "ferromagnetic", "kind_of_order_is_decided_in_this_method": false}, "notes_on_the_results": {"notes": ["The anisotropy is not settled, since the spins' response to spin–orbit coupling could not be solved.", "The remaining notes are on the crystal's structure and ground state.", "The crystal lies 12 meV per atom above another structure of this formula, one from our own calculations in space group P4/nmm.", "DFT often gives a metal weak moments that the real one lacks, so this one's may not be real."]}, "run_times": {"this_calculation": ["r²SCAN single point with force-theorem magnetic anisotropy, stopped by an error (6 atoms, 243 k-points, spin-polarised): 16 s on 16 vCPUs (AMD EPYC)."]}}